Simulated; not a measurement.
{"formula": "Ba4BiS2", "space_group": "Cmcm", "property": "Bader charges", "method": {"name": "r²SCAN+rVV10, with Bader's analysis of the density", "program": "our DFT code", "known_error": "In our tests on over 100 crystals, our DFT code's and VASP's mean charges of an element differed by 0.01 e in the median, and by about 0.3 e at most, in perchlorates, where our DFT code's match a calculation with all the electrons."}, "notes": ["Sites are numbered by element in the order of the structure's list, and are given only where an element's atoms differ by 0.05 e or more.", "A Bader charge is not an oxidation state: in a salt it's usually smaller, and in an alloy it also counts how the atoms share the space.", "Our own script averages the atoms' charges, and gives any maximum of the density on a bond between two like atoms of a non-metal or metalloid to those atoms.", "Electrons between the atoms, as in an electride, count as an atom's unless the density has a maximum there.", "The values leave out spin–orbit coupling.", "The remaining notes are on the crystal's structure and ground state.", "r²SCAN+rVV10 can give a metal moments that are too large, or that the real one lacks, and can choose the wrong order."], "caution": "The crystal's structure or ground state is in some doubt; see the notes after the results.", "values": {"mean_charges_e": {"Ba": 1.26, "Bi": -1.85, "S": -1.5}, "charges_of_unlike_sites_e": {"Ba1": 1.41, "Ba2": 1.13, "Ba3": 1.24}, "mean_basin_volumes_Å3": {"Ba": 32.3, "Bi": 62.6, "S": 38.1}, "electrons_outside_the_atoms_per_formula_unit": 0.18}, "structure": {"cell": {"a": 4.741, "b": 14.951, "c": 15.361}, "sites": [["Ba", "4a", 0, 0, 0], ["Ba", "4c", 0, 0.4409, 0.25], ["Ba", "8f", 0, 0.2672, 0.6195], ["Bi", "4c", 0, 0.1144, 0.25], ["S", "8f", 0, 0.3673, 0.056]], "relaxed_in": "r²SCAN+rVV10", "starting_structure": "a calculated one from the Alexandria database"}, "ground_state": {"method": "r²SCAN+rVV10", "program": "our DFT code", "energy_above_hull_meV_per_atom": 53, "magnetic_order": "ferromagnetic", "kind_of_order_is_decided_in_this_method": false}, "notes_on_the_results": {"notes": ["The density has maxima away from the nuclei, whose 0.18 electrons per formula unit belong to no atom.", "The remaining notes are on the crystal's structure and ground state.", "The magnetic order is undecided, since a rougher run with opposed spins, which are slight within the atomic spheres, ended near or below parallel spins and wasn't followed up.", "The ground state's bands, in r²SCAN+rVV10, touch or overlap only slightly, and that functional can close a real gap.", "Spin–orbit coupling takes the ground state's density of states at the Fermi level from 0.09 to 0.06 per eV per atom."]}, "run_times": {"this_property": ["Our DFT code, r²SCAN+rVV10 single point with Bader charges (14 atoms, 192 k-points, spin-polarised): 85 s on 16 vCPUs (AMD EPYC)."]}}